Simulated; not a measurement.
{"material": "amorphous Sn₀.₈Hf₀.₂O₂ on GaN", "family": "amorphous insulators on GaN and silicon carbide", "design": {"channel": "GaN", "host": "Sn", "guest": "Hf", "share": 0.2, "nitrogen": 0}, "what": "one periodic stack of amorphous Sn₀.₈Hf₀.₂O₂ and GaN(0001), with two interfaces", "formula": "Ga120Hf8Sn32H18N120O89", "method": "Quenched from the melt with the learned potential PET-MAD, and partly relaxed in r²SCAN with the channel's inner planes held. The barriers use this stack's line-up, HSE06 edges for the channel, and dielectric-dependent PBE0 edges for the vibrating glass. The channel is two mirrored halves, whose backs are capped with hydrogen and face each other across a gap.", "check_against_measurements": {"summary": "Barriers for holes were compared with 18 photoemission values from three groups, mostly of simple oxides on GaN. A change of insulator within one group's values was 0.63 eV off, against 1.03 eV for predicting no change, but among the metal oxides alone it was hardly better than predicting no change. Barriers for electrons failed the same check (1.6 eV off, no better than no change), and oxynitrides, the interface's own dipole and the other properties are unchecked.", "properties": {"barrier for holes": {"bar": "missed, with an error in a change of 0.63 eV, where 0.5 was allowed and predicting no change gives 1.03", "least_change_taken_as_resolved": "0.65 eV"}}, "failed": {"barrier for electrons": "an error in a change of 1.63 eV, against a bar of 0.50 and 1.60 for predicting no change"}}, "known_limit": "Against 12 measured cases on GaN and SiC, ten of this method's conduction edges were within about 0.8 eV, as often high as low. MgO's was about 3 eV too low, and that of an oxide of Al and Ti 1.5 eV too high. So a change in the barrier for electrons between insulators was no better than predicting none.", "caveats": ["By our own rule, a cell is partly crystallised if its cations' strongest Bragg peak is over half a perfect crystal's. Glassy ones have 0.15 to 0.4 of it, and some lie between.", "The hybrid's gaps of these glasses can miss those of real films by about 2 eV either way. Silica's is 9.9 eV against a measured 8.9 (Afanas'ev and Stesmans, 2000), and MgO's barriers on GaN are 2.3 eV for holes and 0.1 for electrons, against a measured 1.2 and 2.8 (Supardan and colleagues, 2019)."], "quench_ps": 13.8, "partly_crystallised": false, "strongest_bragg_peak_of_the_cations": 0.309, "barriers_ev": {"electrons": -0.356, "holes": 0.805}, "r2scan_gap_at_one_k_point_ev": 1.817, "largest_force_left_ev_angstrom": 0.095, "structure_from_learned_potential": {"lattice_angstrom": [[9.567, 5.524, 0.0], [-9.567, 5.524, 0.0], [0.0, 0.0, 47.826]], "sites_fractional": [["Ga", 0.0021, 0.5007, 0.5865], ["Ga", 0.1681, 0.8348, 0.5866], ["Ga", 0.0006, 0.9998, 0.5852], ["Ga", 0.1684, 0.3361, 0.5861], ["Ga", 0.3334, 0.6672, 0.5863], ["Ga", 0.3319, 0.1665, 0.5875], ["Ga", 0.5008, 0.4987, 0.5869], ["Ga", 0.6685, 0.8332, 0.5873], ["Ga", 0.5008, 0.9998, 0.5868], ["Ga", 0.6677, 0.3332, 0.5857], ["Ga", 0.8331, 0.6662, 0.5865], ["Ga", 0.8317, 0.1647, 0.5853], ["N", 0.1662, 0.6673, 0.5731], ["N", 0.3351, 0.0021, 0.5735], ["N", 0.167, 0.1685, 0.573], ["N", 0.3367, 0.5024, 0.5731], ["N", 0.5017, 0.8329, 0.5735], ["N", 0.4995, 0.3313, 0.5734], ["N", 0.6659, 0.6661, 0.5735], ["N", 0.8333, 0.9993, 0.5728], ["N", 0.6649, 0.166, 0.5727], ["N", 0.8358, 0.5012, 0.5732], ["N", 0.0002, 0.8308, 0.5729], ["N", 0.9999, 0.3328, 0.5732], ["Ga", 0.1665, 0.6669, 0.5324], ["Ga", 0.3338, 0.0007, 0.5327], ["Ga", 0.167, 0.1671, 0.5324], ["Ga", 0.3342, 0.5006, 0.5324], ["Ga", 0.5005, 0.8332, 0.5327], ["Ga", 0.4996, 0.3328, 0.5326], ["Ga", 0.6663, 0.6667, 0.5326], ["Ga", 0.8331, 0.9996, 0.5322], ["Ga", 0.666, 0.1664, 0.5322], ["Ga", 0.834, 0.5005, 0.5324], ["Ga", 0.0001, 0.8325, 0.5323], ["Ga", 0.0002, 0.3333, 0.5324], ["N", 0.0, 0.5, 0.519], ["N", 0.1667, 0.8333, 0.519], ["N", 0.0, 0.0, 0.519], ["N", 0.1667, 0.3333, 0.519], ["N", 0.3333, 0.6667, 0.519], ["N", 0.3333, 0.1667, 0.519], ["N", 0.5, 0.5, 0.519], ["N", 0.6667, 0.8333, 0.519], ["N", 0.5, 0.0, 0.519], ["N", 0.6667, 0.3333, 0.519], ["N", 0.8333, 0.6667, 0.519], ["N", 0.8333, 0.1667, 0.519], ["Ga", 0.0, 0.5, 0.4781], ["Ga", 0.1667, 0.8333, 0.4781], ["Ga", 0.0, 0.0, 0.4781], ["Ga", 0.1667, 0.3333, 0.4781], ["Ga", 0.3333, 0.6667, 0.4781], ["Ga", 0.3333, 0.1667, 0.4781], ["Ga", 0.5, 0.5, 0.4781], ["Ga", 0.6667, 0.8333, 0.4781], ["Ga", 0.5, 0.0, 0.4781], ["Ga", 0.6667, 0.3333, 0.4781], ["Ga", 0.8333, 0.6667, 0.4781], ["Ga", 0.8333, 0.1667, 0.4781], ["N", 0.1667, 0.6667, 0.4647], ["N", 0.3333, 1.0, 0.4647], ["N", 0.1667, 0.1667, 0.4647], ["N", 0.3333, 0.5, 0.4647], ["N", 0.5, 0.8333, 0.4647], ["N", 0.5, 0.3333, 0.4647], ["N", 0.6667, 0.6667, 0.4647], ["N", 0.8333, 1.0, 0.4647], ["N", 0.6667, 0.1667, 0.4647], ["N", 0.8333, 0.5, 0.4647], ["N", 0.0, 0.8333, 0.4647], ["N", 1.0, 0.3333, 0.4647], ["Ga", 0.1667, 0.6667, 0.4237], ["Ga", 0.3333, 1.0, 0.4237], ["Ga", 0.1667, 0.1667, 0.4237], ["Ga", 0.3333, 0.5, 0.4237], ["Ga", 0.5, 0.8333, 0.4237], ["Ga", 0.5, 0.3333, 0.4237], ["Ga", 0.6667, 0.6667, 0.4237], ["Ga", 0.8333, 1.0, 0.4237], ["Ga", 0.6667, 0.1667, 0.4237], ["Ga", 0.8333, 0.5, 0.4237], ["Ga", 0.0, 0.8333, 0.4237], ["Ga", 1.0, 0.3333, 0.4237], ["N", 0.0, 0.5, 0.4104], ["N", 0.1667, 0.8333, 0.4104], ["N", 0.0, 0.0, 0.4104], ["N", 0.1667, 0.3333, 0.4104], ["N", 0.3333, 0.6667, 0.4104], ["N", 0.3333, 0.1667, 0.4104], ["N", 0.5, 0.5, 0.4104], ["N", 0.6667, 0.8333, 0.4104], ["N", 0.5, 0.0, 0.4104], ["N", 0.6667, 0.3333, 0.4104], ["N", 0.8333, 0.6667, 0.4104], ["N", 0.8333, 0.1667, 0.4104], ["Ga", 0.0, 0.5, 0.3694], ["Ga", 0.1667, 0.8333, 0.3694], ["Ga", 0.0, 0.0, 0.3694], ["Ga", 0.1667, 0.3333, 0.3694], ["Ga", 0.3333, 0.6667, 0.3694], ["Ga", 0.3333, 0.1667, 0.3694], ["Ga", 0.5, 0.5, 0.3694], ["Ga", 0.6667, 0.8333, 0.3694], ["Ga", 0.5, 0.0, 0.3694], ["Ga", 0.6667, 0.3333, 0.3694], ["Ga", 0.8333, 0.6667, 0.3694], ["Ga", 0.8333, 0.1667, 0.3694], ["N", 0.1667, 0.6667, 0.3561], ["N", 0.3333, 1.0, 0.3561], ["N", 0.1667, 0.1667, 0.3561], ["N", 0.3333, 0.5, 0.3561], ["N", 0.5, 0.8333, 0.3561], ["N", 0.5, 0.3333, 0.3561], ["N", 0.6667, 0.6667, 0.3561], ["N", 0.8333, 1.0, 0.3561], ["N", 0.6667, 0.1667, 0.3561], ["N", 0.8333, 0.5, 0.3561], ["N", 0.0, 0.8333, 0.3561], ["N", 1.0, 0.3333, 0.3561], ["H", 0.3333, 1.0, 0.3347], ["H", 0.1667, 0.1667, 0.3347], ["H", 0.3333, 0.5, 0.3347], ["H", 0.5, 0.8333, 0.3347], ["H", 0.6667, 0.6667, 0.3347], ["H", 0.6667, 0.1667, 0.3347], ["H", 0.8333, 0.5, 0.3347], ["H", 0.0, 0.8333, 0.3347], ["H", 1.0, 0.3333, 0.3347], ["Ga", 0.0059, 0.5045, 0.9987], ["Ga", 0.1725, 0.8326, 0.9976], ["Ga", 0.9993, 0.9986, 0.0008], ["Ga", 0.1696, 0.3316, 0.001], ["Ga", 0.3378, 0.6653, 0.9992], ["Ga", 0.332, 0.1626, 0.0001], ["Ga", 0.5035, 0.4989, 0.0032], ["Ga", 0.6696, 0.8377, 0.999], ["Ga", 0.5027, 0.0013, 0.9999], ["Ga", 0.6706, 0.3356, 0.0004], ["Ga", 0.835, 0.6685, 0.9981], ["Ga", 0.8388, 0.1699, 0.0009], ["N", 0.1713, 0.6674, 0.0125], ["N", 0.335, 0.9975, 0.0132], ["N", 0.1681, 0.1653, 0.0144], ["N", 0.3358, 0.4997, 0.0141], ["N", 0.4996, 0.8333, 0.0131], ["N", 0.5006, 0.3287, 0.0138], ["N", 0.6697, 0.6704, 0.0134], ["N", 0.8338, 0.002, 0.0143], ["N", 0.6693, 0.1681, 0.0135], ["N", 0.8389, 0.5035, 0.0131], ["N", 0.0051, 0.8316, 0.0121], ["N", 0.0047, 0.3376, 0.0131], ["Ga", 0.1673, 0.6671, 0.0535], ["Ga", 0.3332, 0.999, 0.0539], ["Ga", 0.1669, 0.1663, 0.0545], ["Ga", 0.3333, 0.5003, 0.0546], ["Ga", 0.5, 0.8332, 0.0538], ["Ga", 0.4999, 0.3317, 0.0545], ["Ga", 0.6682, 0.6684, 0.0541], ["Ga", 0.8331, 0.0001, 0.0544], ["Ga", 0.6668, 0.1667, 0.0541], ["Ga", 0.8346, 0.5011, 0.0537], ["Ga", 0.001, 0.8326, 0.0533], ["Ga", 0.0006, 0.3343, 0.0541], ["N", 0.0, 0.5, 0.0677], ["N", 0.1667, 0.8333, 0.0677], ["N", 0.0, 0.0, 0.0677], ["N", 0.1667, 0.3333, 0.0677], ["N", 0.3333, 0.6667, 0.0677], ["N", 0.3333, 0.1667, 0.0677], ["N", 0.5, 0.5, 0.0677], ["N", 0.6667, 0.8333, 0.0677], ["N", 0.5, 0.0, 0.0677], ["N", 0.6667, 0.3333, 0.0677], ["N", 0.8333, 0.6667, 0.0677], ["N", 0.8333, 0.1667, 0.0677], ["Ga", 0.0, 0.5, 0.1086], ["Ga", 0.1667, 0.8333, 0.1086], ["Ga", 0.0, 0.0, 0.1086], ["Ga", 0.1667, 0.3333, 0.1086], ["Ga", 0.3333, 0.6667, 0.1086], ["Ga", 0.3333, 0.1667, 0.1086], ["Ga", 0.5, 0.5, 0.1086], ["Ga", 0.6667, 0.8333, 0.1086], ["Ga", 0.5, 0.0, 0.1086], ["Ga", 0.6667, 0.3333, 0.1086], ["Ga", 0.8333, 0.6667, 0.1086], ["Ga", 0.8333, 0.1667, 0.1086], ["N", 0.1667, 0.6667, 0.122], ["N", 0.3333, 1.0, 0.122], ["N", 0.1667, 0.1667, 0.122], ["N", 0.3333, 0.5, 0.122], ["N", 0.5, 0.8333, 0.122], ["N", 0.5, 0.3333, 0.122], ["N", 0.6667, 0.6667, 0.122], ["N", 0.8333, 1.0, 0.122], ["N", 0.6667, 0.1667, 0.122], ["N", 0.8333, 0.5, 0.122], ["N", 0.0, 0.8333, 0.122], ["N", 1.0, 0.3333, 0.122], ["Ga", 0.1667, 0.6667, 0.1629], ["Ga", 0.3333, 1.0, 0.1629], ["Ga", 0.1667, 0.1667, 0.1629], ["Ga", 0.3333, 0.5, 0.1629], ["Ga", 0.5, 0.8333, 0.1629], ["Ga", 0.5, 0.3333, 0.1629], ["Ga", 0.6667, 0.6667, 0.1629], ["Ga", 0.8333, 1.0, 0.1629], ["Ga", 0.6667, 0.1667, 0.1629], ["Ga", 0.8333, 0.5, 0.1629], ["Ga", 0.0, 0.8333, 0.1629], ["Ga", 1.0, 0.3333, 0.1629], ["N", 0.0, 0.5, 0.1763], ["N", 0.1667, 0.8333, 0.1763], ["N", 0.0, 0.0, 0.1763], ["N", 0.1667, 0.3333, 0.1763], ["N", 0.3333, 0.6667, 0.1763], ["N", 0.3333, 0.1667, 0.1763], ["N", 0.5, 0.5, 0.1763], ["N", 0.6667, 0.8333, 0.1763], ["N", 0.5, 0.0, 0.1763], ["N", 0.6667, 0.3333, 0.1763], ["N", 0.8333, 0.6667, 0.1763], ["N", 0.8333, 0.1667, 0.1763], ["Ga", 0.0, 0.5, 0.2172], ["Ga", 0.1667, 0.8333, 0.2172], ["Ga", 0.0, 0.0, 0.2172], ["Ga", 0.1667, 0.3333, 0.2172], ["Ga", 0.3333, 0.6667, 0.2172], ["Ga", 0.3333, 0.1667, 0.2172], ["Ga", 0.5, 0.5, 0.2172], ["Ga", 0.6667, 0.8333, 0.2172], ["Ga", 0.5, 0.0, 0.2172], ["Ga", 0.6667, 0.3333, 0.2172], ["Ga", 0.8333, 0.6667, 0.2172], ["Ga", 0.8333, 0.1667, 0.2172], ["N", 0.1667, 0.6667, 0.2306], ["N", 0.3333, 1.0, 0.2306], ["N", 0.1667, 0.1667, 0.2306], ["N", 0.3333, 0.5, 0.2306], ["N", 0.5, 0.8333, 0.2306], ["N", 0.5, 0.3333, 0.2306], ["N", 0.6667, 0.6667, 0.2306], ["N", 0.8333, 1.0, 0.2306], ["N", 0.6667, 0.1667, 0.2306], ["N", 0.8333, 0.5, 0.2306], ["N", 0.0, 0.8333, 0.2306], ["N", 1.0, 0.3333, 0.2306], ["H", 0.3333, 1.0, 0.2519], ["H", 0.1667, 0.1667, 0.2519], ["H", 0.3333, 0.5, 0.2519], ["H", 0.5, 0.8333, 0.2519], ["H", 0.6667, 0.6667, 0.2519], ["H", 0.6667, 0.1667, 0.2519], ["H", 0.8333, 0.5, 0.2519], ["H", 0.0, 0.8333, 0.2519], ["H", 1.0, 0.3333, 0.2519], ["Sn", 0.1068, 0.3329, 0.8909], ["O", 0.5285, 0.1828, 0.7183], ["Hf", 0.6258, 0.2613, 0.8883], ["O", 0.2739, 0.9566, 0.8718], ["O", 0.1308, 0.9089, 0.7291], ["Sn", 0.3321, 0.8356, 0.6493], ["O", 0.314, 0.9858, 0.6723], ["Sn", 0.7316, 0.3057, 0.7085], ["O", 0.3182, 0.4922, 0.6734], ["O", 0.2963, 0.1182, 0.9625], ["O", 0.2116, 0.8218, 0.9584], ["Sn", 0.8418, 0.8307, 0.6491], ["O", 0.7243, 0.0745, 0.7686], ["O", 0.7509, 0.4492, 0.9119], ["O", 0.1859, 0.3209, 0.9628], ["Sn", 0.6776, 0.6486, 0.7178], ["O", 0.4601, 0.6942, 0.8648], ["O", 0.0745, 0.6776, 0.7739], ["O", 0.4719, 0.5149, 0.7223], ["O", 0.5107, 0.3448, 0.873], ["O", 0.6912, 0.368, 0.9623], ["O", 0.4956, 0.8434, 0.6715], ["Sn", 0.1721, 0.5751, 0.7717], ["O", 0.0872, 0.0383, 0.8626], ["Sn", 0.6816, 0.0188, 0.9412], ["O", 0.779, 0.3757, 0.8591], ["O", 0.6893, 0.8485, 0.6261], ["O", 0.6924, 0.3536, 0.6242], ["Sn", 0.3876, 0.0099, 0.8342], ["O", 0.4738, 0.8826, 0.8282], ["Sn", 0.161, 0.0015, 0.6497], ["Sn", 0.1165, 0.0651, 0.746], ["Sn", 0.7608, 0.3577, 0.8169], ["O", 0.1726, 0.0002, 0.9148], ["O", 0.3068, 0.1685, 0.626], ["O", 0.7101, 0.1705, 0.6746], ["Sn", 0.3247, 0.9939, 0.715], ["O", 0.1048, 0.2085, 0.8154], ["O", 0.8217, 0.6733, 0.9602], ["Sn", 0.6772, 0.0272, 0.8114], ["O", 0.0555, 0.3704, 0.7791], ["O", 0.5493, 0.074, 0.8668], ["O", 0.5279, 0.5561, 0.8311], ["O", 0.2424, 0.5189, 0.9124], ["Hf", 0.6619, 0.9913, 0.6521], ["Sn", 0.4684, 0.3365, 0.7169], ["O", 0.8395, 0.2255, 0.8133], ["O", 0.4412, 0.1633, 0.9098], ["O", 0.8859, 0.3537, 0.7334], ["O", 0.4926, 0.3577, 0.6741], ["O", 0.5312, 0.5482, 0.9129], ["O", 0.5021, 0.4699, 0.6254], ["O", 0.837, 0.996, 0.6679], ["O", 0.3341, 0.1586, 0.8368], ["O", 0.0931, 0.2264, 0.7265], ["Hf", 0.2986, 0.1673, 0.8794], ["O", 0.8252, 0.0786, 0.7193], ["O", 0.9989, 0.1436, 0.9118], ["O", 0.8783, 0.8322, 0.8899], ["O", 0.0029, 0.8611, 0.6718], ["Sn", 0.3478, 0.9999, 0.9355], ["O", 0.9878, 0.6936, 0.8523], ["O", 0.5133, 0.0233, 0.9607], ["Hf", 0.3853, 0.6947, 0.7074], ["O", 0.1327, 0.4747, 0.8597], ["Sn", 0.985, 0.1583, 0.6902], ["Sn", 0.7355, 0.9092, 0.7518], ["O", 0.7166, 0.95, 0.8488], ["O", 0.2915, 0.1637, 0.7187], ["O", 0.3272, 0.6299, 0.9606], ["Sn", 0.4798, 0.698, 0.8197], ["O", 0.9677, 0.4001, 0.9042], ["O", 0.7864, 0.5321, 0.8016], ["O", 0.2734, 0.2864, 0.9159], ["O", 0.5813, 0.1531, 0.8125], ["O", 0.943, 0.0449, 0.7658], ["O", 0.2355, 0.115, 0.7783], ["O", 0.8347, 0.1917, 0.9621], ["O", 0.2931, 0.5862, 0.8031], ["O", 0.6569, 0.8566, 0.9618], ["O", 0.3863, 0.8504, 0.9138], ["O", 0.2066, 0.8929, 0.8151], ["O", 0.6962, 0.9444, 0.9035], ["Sn", 0.6694, 0.5274, 0.9392], ["O", 0.2536, 0.5791, 0.7358], ["Sn", 0.0654, 0.8514, 0.8821], ["O", 0.3844, 0.8598, 0.7222], ["O", 0.9773, 0.0019, 0.9638], ["Sn", 0.8853, 0.009, 0.8772], ["Hf", 0.3269, 0.3416, 0.6512], ["O", 0.004, 0.4846, 0.6259], ["Sn", 0.9276, 0.2179, 0.7528], ["O", 0.8041, 0.157, 0.6235], ["Hf", 0.4674, 0.5012, 0.8698], ["Sn", 0.8385, 0.3243, 0.6465], ["Sn", 0.1317, 0.1294, 0.941], ["Sn", 0.0473, 0.3396, 0.825], ["O", 0.679, 0.4586, 0.722], ["O", 0.7043, 0.6634, 0.6753], ["O", 0.8169, 0.786, 0.7426], ["O", 0.6268, 0.8353, 0.7918], ["Sn", 0.1711, 0.5072, 0.6509], ["O", 0.984, 0.4901, 0.8226], ["O", 0.9999, 0.9769, 0.6229], ["O", 0.9635, 0.8656, 0.8077], ["O", 0.0185, 0.5143, 0.9588], ["O", 0.1889, 0.8566, 0.6252], ["O", 0.1942, 0.3686, 0.6241], ["Sn", 0.3515, 0.4724, 0.9398], ["Hf", 0.6661, 0.4905, 0.6507], ["Sn", 0.9841, 0.5253, 0.8695], ["O", 0.2732, 0.3454, 0.8668], ["O", 0.3091, 0.6698, 0.6245], ["Sn", 0.5339, 0.8899, 0.8776], ["O", 0.7018, 0.1839, 0.9178], ["O", 0.5027, 0.9801, 0.6253], ["Sn", 0.989, 0.7018, 0.8084], ["O", 0.7948, 0.4386, 0.6741], ["O", 0.5898, 0.7809, 0.7226], ["O", 0.959, 0.2081, 0.8624], ["O", 0.0801, 0.6821, 0.9015], ["O", 0.5002, 0.4776, 0.9647], ["Hf", 0.1383, 0.0507, 0.8149], ["O", 0.2198, 0.6728, 0.6762], ["Sn", 0.8453, 0.3613, 0.9387], ["O", 0.0016, 0.3319, 0.6703], ["O", 0.8063, 0.6575, 0.6253], ["O", 0.155, 0.1703, 0.6692], ["Sn", 0.2018, 0.6643, 0.9324]]}, "structure_after_r2scan": {"lattice_angstrom": [[9.567, 5.524, 0.0], [-9.567, 5.524, 0.0], [0.0, 0.0, 47.826]], "sites_fractional": [["Ga", 0.9986, 0.4997, 0.5866], ["Ga", 0.1647, 0.8335, 0.5866], ["Ga", 0.9971, 0.9987, 0.5853], ["Ga", 0.1649, 0.335, 0.5862], ["Ga", 0.3303, 0.6663, 0.5865], ["Ga", 0.3286, 0.1656, 0.5877], ["Ga", 0.4974, 0.4976, 0.587], ["Ga", 0.6649, 0.8321, 0.5875], ["Ga", 0.4975, 0.999, 0.5868], ["Ga", 0.6642, 0.3322, 0.5859], ["Ga", 0.8299, 0.6652, 0.5869], ["Ga", 0.8286, 0.1637, 0.5857], ["N", 0.1631, 0.6662, 0.5732], ["N", 0.332, 0.0013, 0.5736], ["N", 0.1639, 0.1675, 0.5732], ["N", 0.3336, 0.5015, 0.5733], ["N", 0.4986, 0.8321, 0.5737], ["N", 0.4964, 0.3304, 0.5735], ["N", 0.6631, 0.6652, 0.5737], ["N", 0.8301, 0.9984, 0.573], ["N", 0.6623, 0.1654, 0.5728], ["N", 0.8326, 0.5003, 0.5735], ["N", 0.9971, 0.8299, 0.573], ["N", 0.9968, 0.332, 0.5734], ["Ga", 0.1661, 0.6668, 0.5324], ["Ga", 0.3336, 0.0007, 0.5327], ["Ga", 0.1667, 0.1671, 0.5324], ["Ga", 0.334, 0.5006, 0.5325], ["Ga", 0.5002, 0.8332, 0.5327], ["Ga", 0.4993, 0.3327, 0.5326], ["Ga", 0.6661, 0.6666, 0.5327], ["Ga", 0.8328, 0.9996, 0.5323], ["Ga", 0.6657, 0.1663, 0.5322], ["Ga", 0.8337, 0.5005, 0.5325], ["Ga", 0.9997, 0.8324, 0.5324], ["Ga", 0.9998, 0.3332, 0.5324], ["N", 0.0, 0.5, 0.519], ["N", 0.1667, 0.8333, 0.519], ["N", 0.0, 0.0, 0.519], ["N", 0.1667, 0.3333, 0.519], ["N", 0.3333, 0.6667, 0.519], ["N", 0.3333, 0.1667, 0.519], ["N", 0.5, 0.5, 0.519], ["N", 0.6667, 0.8333, 0.519], ["N", 0.5, 0.0, 0.519], ["N", 0.6667, 0.3333, 0.519], ["N", 0.8333, 0.6667, 0.519], ["N", 0.8333, 0.1667, 0.519], ["Ga", 0.0, 0.5, 0.4781], ["Ga", 0.1667, 0.8333, 0.4781], ["Ga", 0.0, 0.0, 0.4781], ["Ga", 0.1667, 0.3333, 0.4781], ["Ga", 0.3333, 0.6667, 0.4781], ["Ga", 0.3333, 0.1667, 0.4781], ["Ga", 0.5, 0.5, 0.4781], ["Ga", 0.6667, 0.8333, 0.4781], ["Ga", 0.5, 0.0, 0.4781], ["Ga", 0.6667, 0.3333, 0.4781], ["Ga", 0.8333, 0.6667, 0.4781], ["Ga", 0.8333, 0.1667, 0.4781], ["N", 0.1667, 0.6667, 0.4647], ["N", 0.3333, 1.0, 0.4647], ["N", 0.1667, 0.1667, 0.4647], ["N", 0.3333, 0.5, 0.4647], ["N", 0.5, 0.8333, 0.4647], ["N", 0.5, 0.3333, 0.4647], ["N", 0.6667, 0.6667, 0.4647], ["N", 0.8333, 1.0, 0.4647], ["N", 0.6667, 0.1667, 0.4647], ["N", 0.8333, 0.5, 0.4647], ["N", 0.0, 0.8333, 0.4647], ["N", 1.0, 0.3333, 0.4647], ["Ga", 0.1667, 0.6667, 0.4237], ["Ga", 0.3333, 1.0, 0.4237], ["Ga", 0.1667, 0.1667, 0.4237], ["Ga", 0.3333, 0.5, 0.4237], ["Ga", 0.5, 0.8333, 0.4237], ["Ga", 0.5, 0.3333, 0.4237], ["Ga", 0.6667, 0.6667, 0.4237], ["Ga", 0.8333, 1.0, 0.4237], ["Ga", 0.6667, 0.1667, 0.4237], ["Ga", 0.8333, 0.5, 0.4237], ["Ga", 0.0, 0.8333, 0.4237], ["Ga", 1.0, 0.3333, 0.4237], ["N", 0.0, 0.5, 0.4104], ["N", 0.1667, 0.8333, 0.4104], ["N", 0.0, 0.0, 0.4104], ["N", 0.1667, 0.3333, 0.4104], ["N", 0.3333, 0.6667, 0.4104], ["N", 0.3333, 0.1667, 0.4104], ["N", 0.5, 0.5, 0.4104], ["N", 0.6667, 0.8333, 0.4104], ["N", 0.5, 0.0, 0.4104], ["N", 0.6667, 0.3333, 0.4104], ["N", 0.8333, 0.6667, 0.4104], ["N", 0.8333, 0.1667, 0.4104], ["Ga", 0.0, 0.5, 0.3694], ["Ga", 0.1667, 0.8333, 0.3694], ["Ga", 0.0, 0.0, 0.3694], ["Ga", 0.1667, 0.3333, 0.3694], ["Ga", 0.3333, 0.6667, 0.3694], ["Ga", 0.3333, 0.1667, 0.3694], ["Ga", 0.5, 0.5, 0.3694], ["Ga", 0.6667, 0.8333, 0.3694], ["Ga", 0.5, 0.0, 0.3694], ["Ga", 0.6667, 0.3333, 0.3694], ["Ga", 0.8333, 0.6667, 0.3694], ["Ga", 0.8333, 0.1667, 0.3694], ["N", 0.1667, 0.6667, 0.3561], ["N", 0.3333, 1.0, 0.3561], ["N", 0.1667, 0.1667, 0.3561], ["N", 0.3333, 0.5, 0.3561], ["N", 0.5, 0.8333, 0.3561], ["N", 0.5, 0.3333, 0.3561], ["N", 0.6667, 0.6667, 0.3561], ["N", 0.8333, 1.0, 0.3561], ["N", 0.6667, 0.1667, 0.3561], ["N", 0.8333, 0.5, 0.3561], ["N", 0.0, 0.8333, 0.3561], ["N", 1.0, 0.3333, 0.3561], ["H", 0.3333, 1.0, 0.3347], ["H", 0.1667, 0.1667, 0.3347], ["H", 0.3333, 0.5, 0.3347], ["H", 0.5, 0.8333, 0.3347], ["H", 0.6667, 0.6667, 0.3347], ["H", 0.6667, 0.1667, 0.3347], ["H", 0.8333, 0.5, 0.3347], ["H", 0.0, 0.8333, 0.3347], ["H", 1.0, 0.3333, 0.3347], ["Ga", 0.0051, 0.5051, 0.9988], ["Ga", 0.1717, 0.8332, 0.9979], ["Ga", 0.9987, 0.9997, 0.0009], ["Ga", 0.1692, 0.3327, 0.0012], ["Ga", 0.337, 0.6659, 0.9993], ["Ga", 0.3311, 0.1632, 0.0003], ["Ga", 0.5029, 0.4998, 0.0032], ["Ga", 0.6688, 0.8386, 0.9991], ["Ga", 0.5017, 0.002, 0.0001], ["Ga", 0.6699, 0.3366, 0.0005], ["Ga", 0.8345, 0.6694, 0.9981], ["Ga", 0.838, 0.1707, 0.0009], ["N", 0.1707, 0.6681, 0.0124], ["N", 0.3341, 0.9981, 0.0132], ["N", 0.1677, 0.1662, 0.0144], ["N", 0.3355, 0.5007, 0.014], ["N", 0.4989, 0.8339, 0.0131], ["N", 0.5, 0.3297, 0.0137], ["N", 0.6694, 0.6712, 0.0133], ["N", 0.8334, 0.0029, 0.0143], ["N", 0.6687, 0.1689, 0.0134], ["N", 0.8386, 0.5044, 0.013], ["N", 0.0045, 0.8325, 0.012], ["N", 0.0042, 0.3384, 0.013], ["Ga", 0.1671, 0.6671, 0.0536], ["Ga", 0.3332, 0.9992, 0.054], ["Ga", 0.1668, 0.1664, 0.0546], ["Ga", 0.3333, 0.5004, 0.0546], ["Ga", 0.4999, 0.8333, 0.0538], ["Ga", 0.4998, 0.3319, 0.0545], ["Ga", 0.6682, 0.6685, 0.0541], ["Ga", 0.833, 0.0002, 0.0545], ["Ga", 0.6667, 0.1668, 0.0542], ["Ga", 0.8346, 0.5012, 0.0538], ["Ga", 0.0009, 0.8326, 0.0534], ["Ga", 0.0005, 0.3344, 0.0541], ["N", 0.0, 0.5, 0.0677], ["N", 0.1667, 0.8333, 0.0677], ["N", 0.0, 0.0, 0.0677], ["N", 0.1667, 0.3333, 0.0677], ["N", 0.3333, 0.6667, 0.0677], ["N", 0.3333, 0.1667, 0.0677], ["N", 0.5, 0.5, 0.0677], ["N", 0.6667, 0.8333, 0.0677], ["N", 0.5, 0.0, 0.0677], ["N", 0.6667, 0.3333, 0.0677], ["N", 0.8333, 0.6667, 0.0677], ["N", 0.8333, 0.1667, 0.0677], ["Ga", 0.0, 0.5, 0.1086], ["Ga", 0.1667, 0.8333, 0.1086], ["Ga", 0.0, 0.0, 0.1086], ["Ga", 0.1667, 0.3333, 0.1086], ["Ga", 0.3333, 0.6667, 0.1086], ["Ga", 0.3333, 0.1667, 0.1086], ["Ga", 0.5, 0.5, 0.1086], ["Ga", 0.6667, 0.8333, 0.1086], ["Ga", 0.5, 0.0, 0.1086], ["Ga", 0.6667, 0.3333, 0.1086], ["Ga", 0.8333, 0.6667, 0.1086], ["Ga", 0.8333, 0.1667, 0.1086], ["N", 0.1667, 0.6667, 0.122], ["N", 0.3333, 1.0, 0.122], ["N", 0.1667, 0.1667, 0.122], ["N", 0.3333, 0.5, 0.122], ["N", 0.5, 0.8333, 0.122], ["N", 0.5, 0.3333, 0.122], ["N", 0.6667, 0.6667, 0.122], ["N", 0.8333, 1.0, 0.122], ["N", 0.6667, 0.1667, 0.122], ["N", 0.8333, 0.5, 0.122], ["N", 0.0, 0.8333, 0.122], ["N", 1.0, 0.3333, 0.122], ["Ga", 0.1667, 0.6667, 0.1629], ["Ga", 0.3333, 1.0, 0.1629], ["Ga", 0.1667, 0.1667, 0.1629], ["Ga", 0.3333, 0.5, 0.1629], ["Ga", 0.5, 0.8333, 0.1629], ["Ga", 0.5, 0.3333, 0.1629], ["Ga", 0.6667, 0.6667, 0.1629], ["Ga", 0.8333, 1.0, 0.1629], ["Ga", 0.6667, 0.1667, 0.1629], ["Ga", 0.8333, 0.5, 0.1629], ["Ga", 0.0, 0.8333, 0.1629], ["Ga", 1.0, 0.3333, 0.1629], ["N", 0.0, 0.5, 0.1763], ["N", 0.1667, 0.8333, 0.1763], ["N", 0.0, 0.0, 0.1763], ["N", 0.1667, 0.3333, 0.1763], ["N", 0.3333, 0.6667, 0.1763], ["N", 0.3333, 0.1667, 0.1763], ["N", 0.5, 0.5, 0.1763], ["N", 0.6667, 0.8333, 0.1763], ["N", 0.5, 0.0, 0.1763], ["N", 0.6667, 0.3333, 0.1763], ["N", 0.8333, 0.6667, 0.1763], ["N", 0.8333, 0.1667, 0.1763], ["Ga", 0.0, 0.5, 0.2172], ["Ga", 0.1667, 0.8333, 0.2172], ["Ga", 0.0, 0.0, 0.2172], ["Ga", 0.1667, 0.3333, 0.2172], ["Ga", 0.3333, 0.6667, 0.2172], ["Ga", 0.3333, 0.1667, 0.2172], ["Ga", 0.5, 0.5, 0.2172], ["Ga", 0.6667, 0.8333, 0.2172], ["Ga", 0.5, 0.0, 0.2172], ["Ga", 0.6667, 0.3333, 0.2172], ["Ga", 0.8333, 0.6667, 0.2172], ["Ga", 0.8333, 0.1667, 0.2172], ["N", 0.1667, 0.6667, 0.2306], ["N", 0.3333, 1.0, 0.2306], ["N", 0.1667, 0.1667, 0.2306], ["N", 0.3333, 0.5, 0.2306], ["N", 0.5, 0.8333, 0.2306], ["N", 0.5, 0.3333, 0.2306], ["N", 0.6667, 0.6667, 0.2306], ["N", 0.8333, 1.0, 0.2306], ["N", 0.6667, 0.1667, 0.2306], ["N", 0.8333, 0.5, 0.2306], ["N", 0.0, 0.8333, 0.2306], ["N", 1.0, 0.3333, 0.2306], ["H", 0.3333, 1.0, 0.2519], ["H", 0.1667, 0.1667, 0.2519], ["H", 0.3333, 0.5, 0.2519], ["H", 0.5, 0.8333, 0.2519], ["H", 0.6667, 0.6667, 0.2519], ["H", 0.6667, 0.1667, 0.2519], ["H", 0.8333, 0.5, 0.2519], ["H", 0.0, 0.8333, 0.2519], ["H", 1.0, 0.3333, 0.2519], ["Sn", 0.1008, 0.3359, 0.8906], ["O", 0.5185, 0.1788, 0.7185], ["Hf", 0.6222, 0.264, 0.8883], ["O", 0.2679, 0.9567, 0.8719], ["O", 0.1185, 0.9067, 0.7303], ["Sn", 0.3248, 0.8346, 0.6494], ["O", 0.3037, 0.9826, 0.6725], ["Sn", 0.721, 0.304, 0.7086], ["O", 0.3098, 0.4911, 0.6736], ["O", 0.2952, 0.1198, 0.9625], ["O", 0.2089, 0.823, 0.9584], ["Sn", 0.8345, 0.8286, 0.6495], ["O", 0.7131, 0.0717, 0.7687], ["O", 0.7475, 0.4524, 0.9118], ["O", 0.1868, 0.3236, 0.963], ["Sn", 0.6653, 0.6443, 0.7183], ["O", 0.4542, 0.6972, 0.8651], ["O", 0.0641, 0.6775, 0.7739], ["O", 0.4607, 0.5091, 0.7232], ["O", 0.5053, 0.347, 0.8734], ["O", 0.6899, 0.3713, 0.9623], ["O", 0.4875, 0.8429, 0.6719], ["Sn", 0.1587, 0.5725, 0.7713], ["O", 0.0822, 0.0406, 0.8628], ["Sn", 0.6786, 0.0214, 0.9414], ["O", 0.7739, 0.3785, 0.859], ["O", 0.6821, 0.8464, 0.6264], ["O", 0.6853, 0.3518, 0.6245], ["Sn", 0.3812, 0.0106, 0.8345], ["O", 0.4655, 0.8828, 0.8277], ["Sn", 0.1534, 0.0001, 0.6496], ["Sn", 0.1074, 0.0655, 0.7465], ["Sn", 0.7556, 0.3595, 0.8167], ["O", 0.1689, 0.0016, 0.915], ["O", 0.3004, 0.1678, 0.6262], ["O", 0.7031, 0.1686, 0.6749], ["Sn", 0.3115, 0.9901, 0.7152], ["O", 0.0987, 0.2114, 0.8154], ["O", 0.8218, 0.6752, 0.9601], ["Sn", 0.6686, 0.0272, 0.8115], ["O", 0.0439, 0.3682, 0.7788], ["O", 0.5439, 0.0749, 0.867], ["O", 0.5167, 0.5564, 0.8308], ["O", 0.2377, 0.5192, 0.9125], ["Hf", 0.6545, 0.9898, 0.6523], ["Sn", 0.4591, 0.3323, 0.7174], ["O", 0.8317, 0.2248, 0.8133], ["O", 0.4379, 0.1629, 0.9096], ["O", 0.8729, 0.3485, 0.7336], ["O", 0.4846, 0.3575, 0.6746], ["O", 0.5295, 0.5541, 0.9128], ["O", 0.4951, 0.4679, 0.6255], ["O", 0.8284, 0.9925, 0.6684], ["O", 0.3294, 0.1608, 0.8371], ["O", 0.0844, 0.2255, 0.7266], ["Hf", 0.2939, 0.1694, 0.8798], ["O", 0.8164, 0.0735, 0.7194], ["O", 0.999, 0.1476, 0.9117], ["O", 0.8732, 0.8347, 0.89], ["O", 0.9962, 0.8604, 0.6721], ["Sn", 0.3447, 0.0009, 0.9356], ["O", 0.9816, 0.6952, 0.8526], ["O", 0.5103, 0.0243, 0.9608], ["Hf", 0.3746, 0.6928, 0.7076], ["O", 0.1268, 0.478, 0.8595], ["Sn", 0.9771, 0.1566, 0.6904], ["Sn", 0.7247, 0.9055, 0.7524], ["O", 0.7109, 0.9535, 0.849], ["O", 0.2807, 0.1612, 0.7185], ["O", 0.3256, 0.6319, 0.9606], ["Sn", 0.4678, 0.6973, 0.8196], ["O", 0.9618, 0.4015, 0.9041], ["O", 0.7784, 0.5347, 0.8024], ["O", 0.2764, 0.2885, 0.9164], ["O", 0.5747, 0.1551, 0.8129], ["O", 0.9327, 0.042, 0.7663], ["O", 0.2296, 0.1182, 0.7781], ["O", 0.8329, 0.1939, 0.9621], ["O", 0.282, 0.5887, 0.8028], ["O", 0.6567, 0.8604, 0.9619], ["O", 0.3839, 0.8516, 0.914], ["O", 0.2003, 0.8948, 0.8153], ["O", 0.6942, 0.9478, 0.9037], ["Sn", 0.668, 0.532, 0.939], ["O", 0.2425, 0.5758, 0.7358], ["Sn", 0.0601, 0.8528, 0.8824], ["O", 0.3704, 0.856, 0.7226], ["O", 0.9775, 0.0053, 0.9639], ["Sn", 0.8815, 0.0119, 0.8772], ["Hf", 0.3198, 0.3409, 0.6513], ["O", 0.9964, 0.482, 0.6261], ["Sn", 0.9165, 0.2139, 0.7529], ["O", 0.7977, 0.1559, 0.6238], ["Hf", 0.4614, 0.5024, 0.8697], ["Sn", 0.8306, 0.3225, 0.6468], ["Sn", 0.1311, 0.1328, 0.9411], ["Sn", 0.0387, 0.34, 0.825], ["O", 0.6699, 0.4553, 0.7227], ["O", 0.6978, 0.6611, 0.6759], ["O", 0.8016, 0.7787, 0.7438], ["O", 0.6187, 0.8332, 0.7923], ["Sn", 0.1634, 0.506, 0.6509], ["O", 0.977, 0.4906, 0.8224], ["O", 0.9919, 0.974, 0.6231], ["O", 0.9578, 0.8697, 0.8082], ["O", 0.0169, 0.5152, 0.9587], ["O", 0.1822, 0.8556, 0.6252], ["O", 0.1876, 0.3679, 0.6242], ["Sn", 0.3496, 0.4746, 0.9397], ["Hf", 0.6587, 0.4893, 0.6509], ["Sn", 0.9786, 0.5277, 0.8697], ["O", 0.2668, 0.3469, 0.8672], ["O", 0.3019, 0.6687, 0.6246], ["Sn", 0.5311, 0.8926, 0.8779], ["O", 0.6976, 0.1863, 0.9179], ["O", 0.4959, 0.9785, 0.6254], ["Sn", 0.982, 0.7053, 0.8085], ["O", 0.7864, 0.4364, 0.6743], ["O", 0.5766, 0.7768, 0.7235], ["O", 0.9515, 0.2102, 0.8625], ["O", 0.0767, 0.6836, 0.9017], ["O", 0.4996, 0.4818, 0.9645], ["Hf", 0.134, 0.0544, 0.8152], ["O", 0.2101, 0.6712, 0.676], ["Sn", 0.8421, 0.3633, 0.9388], ["O", 0.9939, 0.3302, 0.6705], ["O", 0.8, 0.6559, 0.6257], ["O", 0.1468, 0.169, 0.6692], ["Sn", 0.2, 0.6667, 0.9324]]}, "definitions": "The barrier for holes is the channel's valence edge less the insulator's, and that for electrons is the insulator's conduction edge less the channel's. By our own rule, the glass's valence edge passes over one filled level for every 20 anions, which in oxides usually puts it 0.2 to 0.7 eV under the highest, and with nitrogen can put it further. Its conduction edge passes over up to as many empty levels that are spread over fewer than ten atoms.", "run_times": ["r²SCAN and HSE06 on the channel's crystal (4 atoms): 11 s on 16 vCPUs (Intel Xeon).", "melt, quench and vibrations of the glass with PET-MAD, 6 runs (105 atoms): 2,421 to 2,535 s each on 4 vCPUs (AMD EPYC).", "r²SCAN relaxation of the glass in the DFT code, 6 runs (105 atoms): 154 to 639 s each on 16 vCPUs (AMD EPYC, Intel Xeon).", "levels of the glass in the DFT code, once with HSE06 and twice with dielectric-dependent PBE0, 6 runs (105 atoms): 308 to 719 s each on 16 vCPUs (AMD EPYC, Intel Xeon).", "melt and quench of the insulator on the channel with PET-MAD, 10 runs (297 atoms): 724 to 1,535 s each on 16 vCPUs (AMD EPYC, Intel Xeon).", "r²SCAN relaxation of the stack in the DFT code, 10 runs (387 atoms): 436 to 2,059 s each on 16 vCPUs (AMD EPYC, Intel Xeon)."]}